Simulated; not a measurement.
{"compound": "W(C2HF6P)(CO)5", "formula": "C7HF6O5PW", "g_per_mol": 493.9, "ligands_with_charges_guessed_from_their_bond_lengths": {"C2HF6P": "FC(F)(F)PC(F)(F)F, bound by 1 P", "CO": "[C-]#[O+], bound by 1 C"}, "crystal": "The start is a measured structure (at 260 K, Berthold Hoge et al., 2003, doi:10.1021/ic034166n; COD 4313737). As it's used here, it's in P-1 and is made of molecules, with 2 C7HF6O5PW in a primitive cell.", "method": "Plane-wave PAW DFT in VASP 6.6.1, at 520 eV, without spin–orbit coupling. rev-vdW-DF2 relaxed the crystal, with its cell and in its starting symmetry unless a mode at Γ proved clearly unstable, and the free molecule. r²SCAN-D4, r²SCAN+rVV10 and, in all but the dearest crystals, PBE0-D4 are single points on those structures. The compound is taken to stay this crystal and to evaporate whole: melting, other crystal forms, the loss of a ligand and decomposition weren't calculated, so a value doesn't show that it can be sublimed. Each molecule is in a cube that keeps it over 9 Å from its images, with a dipole correction. The crystal's k-mesh is 3×3×1 for its energies, in a primitive cell of 6.5×7.0×15.3 Å. PBE0's exact exchange is cut off at 7 Å in both phases. No larger or smaller molecule was tried in the vapour. Every method shares rev-vdW-DF2's harmonic vibrations. The crystal has no thermal expansion or disorder, which overstates the entropy of sublimation and the pressure. The gas is ideal, with one conformer and any mirror image. Above its melting point the real pressure is the liquid's, which is lower. The vibrations come from finite differences, of 0.007 Å in the gas and 0.015 Å in the crystal, in a cell of 126 atoms at one k-point, with Phonopy and no dipole–dipole correction. Imaginary modes count as real, and none as under 8 cm⁻¹. By our own approximation, each group that can turn has a weak further spring, so that its entropy tends to a free rotor's and doesn't grow without limit.", "known_errors": ["In a check against measurements, rev-vdW-DF2 met our marks for enthalpies and temperatures, but missed our mark for changes between like compounds. They're mostly halides, carbonyls, cyclopentadienyls and β-diketonates, with no amide or alkoxide. Some vibrations, single points and gases' shapes were redone after its first scores.", "On 69 measured crystals the enthalpy's mean error was 13% in rev-vdW-DF2, 13% in r²SCAN-D4, 19% in r²SCAN+rVV10 and 11% in PBE0-D4, with biases of +8%, +3%, +17% and +3%. Part of that is the measurements', as two of one compound differ by 13% on average, in the 39 that have several. In rev-vdW-DF2 the change between 92 like pairs was off by 14 kJ/mol (81% of its mean size), with the right sign in 40 of the 53 changes of 10 kJ/mol or more.", "On 29, the kelvins at which a measured pressure is reached were off by 8%, 12%, 8% and 12%, in that order of methods, and the pressures by a mean 1.0, 1.6, 1.0 and 1.7 powers of ten. For the 16 metal-organics, hypothetical packings included, log10 of the calculated pressure over the measured one averaged +1.2, +1.9, +0.1 and +2.4, and 9 M(acac)3's entropies of sublimation were 12 to 20% too high, which r²SCAN+rVV10's high enthalpies offset.", "Hypothetical packings were off by 24% in 25 enthalpies and 15% in 6 temperatures, in rev-vdW-DF2. The worst temperature, ZrBr4's, was off by -44%.", "A second DFT program, our DFT code, repeated 44 early crystals' static energies on the same structures. It differed by a mean 1.5% in r²SCAN+rVV10, but was always lower in rev-vdW-DF2: by 4 to 7% for compounds with carbon, and by up to 18% for halides.", "In small crystals, 680 eV (six tested) or finer grids (five) moved the static energies by 0.6% at most. Another 3 Å on the least vacuum and the mesh's least repeat (eleven) moved them by up to 0.3%, or 2% in SbI3. A larger cell for the vibrations moved six crystals' entropies by up to 1.6%, and their lowest optical modes by up to 7%, but in 39 whose first cell had forces of over 0.04 eV/Å it moved the entropy by up to 6%, and in 17 of those a low mode by 10 to 58%. ", "For a random 30 early molecules of over 35 atoms, a longer search of the gas's shapes, from another seed, gained at most 0.6 kJ/mol (0.3% of the static energy). "], "spin": {"net_unpaired_electrons": "0", "about": "No other spin of the crystal's own molecule was calculated."}, "sublimation": [{"change": "W(C2HF6P)(CO)5, crystal → W(C2HF6P)(CO)5, gas", "static_energy_kJ_per_mol": {"rev-vdW-DF2": 88.1, "r²SCAN-D4": 89.3, "r²SCAN+rVV10": 103.3, "PBE0-D4": 88.2, "range": "15.2 kJ/mol, 16% of their mean size"}, "enthalpy_at_298_K_kJ_per_mol": {"rev-vdW-DF2": 82.5, "r²SCAN-D4": 83.7, "r²SCAN+rVV10": 97.8, "PBE0-D4": 82.7, "range": "15.3 kJ/mol, 18% of their mean size"}, "entropy_at_298_K_and_1_bar_J_per_mol_K": 248, "zero_point_change_kJ_per_mol": -3.5}], "vapour_pressure_over_the_crystal": {"°C": [-50, 0, 25, 50], "log10_Pa": {"r²SCAN-D4": [-1.7, 1.9, 3.3, 4.4], "r²SCAN+rVV10": [-5.0, -0.7, 0.8, 2.1], "PBE0-D4": [2.1]}, "K_at_which_it_is_133_Pa_(1_Torr)": {"rev-vdW-DF2": 272, "r²SCAN-D4": 276, "r²SCAN+rVV10": 323, "PBE0-D4": 273, "range": "51 K, 18% of their mean size"}}, "parts_of_the_first_static_energy_kJ_per_mol": {"parting_the_rigid_molecules_in_rev-vdW-DF2": 90.7, "their_relaxing_in_the_gas_in_rev-vdW-DF2": -2.6, "the_D4_term_of_r²SCAN-D4": 53.3, "the_D4_term_of_PBE0-D4": 92.6}, "in_rev-vdW-DF2": {"mean_bonds_Å": {"measured": {"W–C": 2.027, "W–P": 2.423}, "relaxed_crystal": {"W–C": 2.043, "W–P": 2.455}, "gas": {"W–C": 2.045, "W–P": 2.44}}, "crystal": {"density_g_per_cm3": 2.63, "short_contacts_between_molecules_Å": {"O···H": 2.27, "O···C": 3.18, "F···F": 2.9, "W···O": 4.05}, "lowest_optical_modes_at_Γ_cm-1": "18 23 27 30 34 37 40 45 50 55 59 59", "space_group": "P-1", "hall_symbol": "-P 1", "cell_Å_and_degrees": [6.483, 6.993, 15.241, 77.581, 79.925, 68.359], "fractional_sites": "W 0.1211 0.5592 0.6728; P 0.2885 0.3342 0.8080; F 0.4618 0.5761 0.8602; F 0.1254 0.6012 0.9280; F 0.4168 0.3318 0.9713; F 0.2152 0.0559 0.9577; F 0.1401 0.0187 0.8286; F 0.9130 0.2760 0.8979; O 0.4255 0.8411 0.6580; O 0.5072 0.2607 0.5497; O 0.7475 0.8484 0.8022; O 0.7987 0.2980 0.6865; O 0.9000 0.8357 0.4960; C 0.3164 0.7390 0.6634; C 0.3668 0.3671 0.5942; C 0.8826 0.7457 0.7544; C 0.9192 0.3897 0.6812; C 0.9813 0.7379 0.5609; C 0.3246 0.4653 0.8985; C 0.1317 0.1617 0.8789; H 0.5035 0.1784 0.8070"}, "gas": {"W(C2HF6P)(CO)5": {"search": "The learned potential OrbMol-v2 relaxed 40 shaken starts, with any groups turned, and no other isomer tried. DFT relaxed the shape that it has in the crystal's start, and the potential's lowest. The second ended lower, by 0.5 kJ/mol.", "ligand_atoms_at_bonding_distance": "W has 5 C and 1 P", "dipole_D": 1.69, "symmetry_within_0.3_Å": {"symmetry_number": 1, "is_chiral": true}, "lowest_modes_cm-1": "5 22 42 44 50 58 62 65 74 78 80 81", "structure_Å": "W -0.813 0.349 -0.524; P 0.705 -0.447 1.212; F 0.444 -3.071 0.833; F 2.297 -2.245 -0.026; F 2.144 -2.599 2.138; F 3.069 0.642 0.491; F 3.032 0.034 2.602; F 1.905 1.805 1.956; O 0.679 -1.414 -2.755; O -2.765 -2.110 0.139; O 1.110 2.814 -1.259; O -2.274 2.150 1.692; O -2.887 1.341 -2.724; C 0.145 -0.784 -1.942; C -2.056 -1.223 -0.096; C 0.422 1.922 -0.986; C -1.749 1.499 0.887; C -2.127 0.983 -1.924; C 1.460 -2.186 1.042; C 2.283 0.545 1.594; H 0.295 -0.596 2.567"}}}, "doubts": ["Some of these results are doubtful; see the notes after them."], "notes_on_the_results": {"doubts": ["Free W(C2HF6P)(CO)5 has 1 mode under 15 cm⁻¹ in size. Unless it's only a group's turning, such a mode swings too far in the harmonic model, and each may overstate the pressure two to four times."]}, "run_times": ["r²SCAN single point on a molecule, to choose its spin, in VASP (21 atoms): 113 s on 16 vCPUs (AMD EPYC).", "rev-vdW-DF2 relaxation of a crystal and its cell in VASP (42 atoms): 1,101 s on 16 vCPUs (Intel Xeon).", "rev-vdW-DF2 force constants of a crystal by finite differences in VASP, 3 runs (126 atoms): 4,226 to 4,337 s each on 16 vCPUs (AMD EPYC).", "phonons and free energies from the force constants, in Phonopy (42 atoms): 5 s on 4 vCPUs (Intel Xeon).", "single points on a crystal, up to r²SCAN+rVV10, in VASP (42 atoms): 296 s on 16 vCPUs (AMD EPYC).", "single points on a crystal, up to PBE0, in VASP (42 atoms): 4,333 s on 16 vCPUs (AMD EPYC).", "rev-vdW-DF2 single point on a molecule in its crystal's shape, in VASP (21 atoms): 111 s on 16 vCPUs (Intel Xeon).", "a search of a molecule's shapes, with the learned potential OrbMol-v2 (21 atoms): 57 s on 8 vCPUs (AMD EPYC).", "rev-vdW-DF2 relaxation of a molecule in VASP, 2 runs (21 atoms): 997 to 1,490 s each on 16 vCPUs (AMD EPYC).", "rev-vdW-DF2 force constants of a molecule by finite differences in VASP, 2 runs (21 atoms): 2,094 to 2,220 s each on 16 vCPUs (AMD EPYC).", "single points on a molecule, up to r²SCAN+rVV10, in VASP (21 atoms): 275 s on 16 vCPUs (Intel Xeon).", "single points on a molecule, up to PBE0, in VASP (21 atoms): 154 s on 16 vCPUs (Intel Xeon)."]}